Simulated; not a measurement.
{"formula": "Hf3ZrO8", "space_group": "I-42m", "property": "vacancy", "of": {"defect": "Zr vacancy", "charge": 0}, "method": {"name": "r²SCAN supercell, relaxed in a fixed cell", "program": "dft", "known_error": "In 25 pure metals the vacancy's energy was 0.3 eV from the measured one on average and up to 1.1 eV off, and five vacancies other than O's in compounds with a gap were 0.2 to 1.1 eV too low; no alloy or metallic compound was checked, and of magnetic compounds only two oxides, whose O vacancies were 0.3 and 0.9 eV too high."}, "notes": ["Those differ slightly, which adds to the error of any difference between the runs, and can by itself fail a check.", "It is in a supercell of 96 atoms that repeats every 10.1 Å.", "In the compound the chemical potential of Zr is at most its element's, and wherever it is lower, the vacancy costs less by as much.", "Only the neutral defect was calculated, though in a crystal with a gap a charged one may cost less.", "The values leave out spin–orbit coupling.", "The remaining notes are on the crystal's structure and ground state.", "The gap in r²SCAN is typically 20 to 30% too narrow, by our tests."], "caution": "Some of these results are doubtful; see the notes after them.", "values": {"formation_energy_with_its_atom_put_in_its_element_eV": 14.59, "the_same_with_no_atom_moved_eV": 18.2, "element_as": "ω-Zr (space group P6/mmm, lower in r²SCAN than its usual form)", "change_of_net_moment_muB": 2.0}, "structure": {"cell": {"a": 5.067, "c": 10.419}, "sites": [["Hf", "2a", 0, 0, 0], ["Hf", "4d", 0, 0.5, 0.25], ["Zr", "2b", 0, 0, 0.5], ["O", "8i", 0.2487, 0.2487, 0.0985], ["O", "8i", 0.2498, 0.2498, 0.3478]], "relaxed_in": "r²SCAN", "starting_structure": "an ordered model of a disordered alloy, made by putting other elements into a structure from the Materials Project or the Crystallography Open Database and relaxing it with the learned potential PET-OMat"}, "ground_state": {"method": "r²SCAN", "program": "dft", "energy_above_hull_meV_per_atom": 43, "magnetic_order": "none"}, "notes_on_the_results": {"notes": ["Another defect let the crystal relax to a form that is 22 meV per atom lower, so the crystal is unstable at 0 K, and these numbers are for the undistorted form.", "Relaxing moves the nearest atoms: 8 O by between 1.10 Å inwards and 0.39 Å outwards. The distances that shorten by 0.4 Å or more, to under 3.6 Å, are 1 O–O from 3.27 to 1.20 Å, 3 O–O from 3.27 to 2.79 Å, 2 O–O from 3.60 to 2.83 Å, 2 O–O from 3.59 to 3.03 Å, 2 O–O from 3.58 to 3.17 Å, 2 O–O from 4.44 to 3.51 Å and 2 more, which may include new bonds.", "The crystal's gap in r²SCAN is 5.04 eV, and the vacancy leaves 2.0 empty states in it, about 2.1 eV above the valence band.", "Many real oxides, nitrides and halides trap a hole on one or two anions beside a cation's vacancy, and a functional without exact exchange tends to spread it. So such a vacancy's empty levels may lie much deeper in the gap, and nothing here shows that it is a shallow acceptor.", "One Hf lies 7.3 Å away, about as far as the supercell reaches, yet its bond to one O, which is 5.4 Å from the defect, goes from 2.39 to 2.25 Å. So the distortion may be that of the defect and its copies together, and a lone one's may differ. A learned potential (PET-OMat) gave DFT its first guess. It also pushed the atoms around this vacancy to look for other minima, and found six low ones, of which DFT took the four lowest. None of those led DFT to a clearly lower form. Six further starting structures for DFT had a new bond or two between the vacancy's anions. Those gave no clearly lower form. The lowest form with a new pair of O that had no moment was also relaxed with spin started on those atoms. That gave the lowest form. Such a search can miss a still lower form. Also relaxed: the same site from a pushed guess, 0.37 eV higher (its largest move is O's 1.77 Å, its shortest new contact is O–O at 1.42 Å and its highest filled level lies about 0.6 eV above the valence band); the same site from another pushed guess, 0.83 eV higher (its largest move is O's 1.16 Å and its shortest new contact is O–O at 1.26 Å); the same site from a starting structure with bonded anions, 1.33 eV higher (its largest move is O's 1.45 Å, its shortest new contact is O–O at 1.43 Å and its highest filled level lies about 0.5 eV above the valence band); the same site from another pushed guess, 1.35 eV higher; the same site from a starting structure with bonded anions, 1.92 eV higher; the same site from the undistorted crystal, 2.39 eV higher. Part of that comparison is only on the relaxation's coarser k-points."]}, "run_times": {"this_property": ["The learned potential PET-OMat, relaxations of a supercell with a vacancy (95 atoms, 1 defect position): 73 s on 16 vCPUs (AMD EPYC).", "r²SCAN relaxation in a fixed cell, 18 runs (95 atoms, 9 k-points): from 73 s (8 steps) to 8.6 min (spin-polarised, 12 steps) on 16 vCPUs, summing to 68 min.", "r²SCAN relaxation in a fixed cell (96 atoms, 9 k-points, 7 steps): 9.7 min on 4 vCPUs (Intel Xeon).", "r²SCAN single point, 24 runs (95 atoms): from 32 s (9 k-points) to 2.3 min (9 k-points, spin-polarised) on 16 vCPUs, summing to 35 min.", "r²SCAN single point, 9 runs: from 10 s (12 atoms, 72 k-points) to 31 min (95 atoms, 9 k-points, spin-polarised) on 4 vCPUs, summing to 77 min.", "r²SCAN single point, 5 runs (95 atoms, 9 k-points, spin-polarised): 3.5 to 4.3 min each on 16 vCPUs (AMD EPYC), summing to 20 min.", "Together these used 39 vCPU-hours.", "Its runs, timed or not, include those on the perfect crystal, but not any shared ones behind its element's energy."]}}